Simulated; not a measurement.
{"formula": "BiMgCo3O8", "space_group": "R-3m", "property": "lattice thermal conductivity", "of": {"temperature_K": 600}, "method": {"name": "the phonons' Boltzmann equation with three-phonon, four-phonon and isotope scattering, and wave-like tunnelling between branches, on forces from r²SCAN+U", "program": "The DFT code, phono3py 4.13 and FourPhonon 1.3, with our own scripts for the force constants", "known_error": "In our test of r²SCAN near 300 K on 44 crystals that are bonded in three dimensions, it lay typically 13% above single crystals' measured values and 50% above polycrystals', and one in ten was off by a factor of 2."}, "notes": ["The crystal is taken as perfectly ordered, and any mixing of its elements on one kind of site, as in a solid solution, would usually lower the conductivity, and greatly if their masses differ widely.", "The conductivity is a mean over directions, for the perfect lattice as it is at 0 K, whether or not that survives to this temperature.", "The force constants were fitted to the forces in 88 randomly displaced supercells, without the long-range forces of Born charges, for which the crystal's gap in r²SCAN+U is too narrow.", "The strongest bonds set the cubic forces' share, which says little of a loosely held atom.", "The carriers' medians are weighted by the heat that each mode carries, and that of the free path needn't be the product of the other two. These medians follow whichever modes still carry the heat, so more scattering can raise them.", "Branches are counted from the lowest at each wavevector.", "The phonons' mesh has 729 wavevectors, and a listed mode's share of the heat is that of all its equivalent wavevectors together. The modes nearest Γ also stand for the longer waves that the mesh misses, so their shares, and those of the lowest frequencies, depend on the mesh.", "Tunnelling between branches is in the conductivity, and is left out of the shares of the heat and of the medians.", "An element's sites are numbered in the order in which the structure lists them.", "Wavevectors q are in the reciprocal axes of the conventional cell.", "The vibrations are calculated without spin–orbit coupling, which can shift them with such heavy atoms.", "The remaining notes are on the crystal's structure and ground state.", "In a compound of low-spin Fe, Co or Ni without moments, the gap in r²SCAN+U can be too wide as well as too narrow."], "caution": "The crystal's structure or ground state is in some doubt; see the notes after the results.", "values": {"conductivity_W_per_m_K": 9.9, "conductivity_by_axis_W_per_m_K": {"a": 11, "b": 11, "c": 7.4}, "isotopically_pure_conductivity_W_per_m_K": 9.9, "conductivity_in_100_nm_grains_W_per_m_K": 6.9, "conductivity_by_axis_within_one_100_nm_grain_W_per_m_K": {"a": 7.9, "b": 7.9, "c": 4.7}, "frequency_below_which_heat_is_carried_in_100_nm_grains_cm-1": {"50%": 128, "90%": 288}, "percent_of_heat_by_the_lowest_three_branches_in_100_nm_grains": 52, "lattice_thermal_diffusivity_mm2_per_s": 2.9, "isochoric_heat_capacity_MJ_per_m3_K": 3.36, "heat_carriers": {"median_free_path_nm": 23, "median_speed_km_per_s": 3.4, "median_lifetime_ps": 7.4, "percent_of_heat_capacity_that_carries_half_the_heat": 1.6}, "frequency_below_which_heat_is_carried_cm-1": {"50%": 86, "90%": 260}, "percent_of_heat_by_frequency_cm-1": {"0 to 50": 25, "50 to 100": 31, "100 to 150": 16, "150 to 200": 14, "200 to 250": 4, "250 to 300": 5, "300 to 350": 1, "over 350": 5}, "percent_of_heat_by_branch": {"1": 20, "2": 20, "3": 23, "4": 8, "5": 12, "6": 4, "7 to 39": 13}, "modes_that_carry_the_most_heat": [{"branch": 3, "at": "q = (1/9, 0, 0)", "equivalent_wavevectors": 6, "frequency_cm-1": 49, "speed_km_per_s": 5.9, "lifetime_ps": 38, "percent_of_heat": 5.8}, {"branch": 2, "at": "q = (1/9, 0, 0)", "equivalent_wavevectors": 6, "frequency_cm-1": 30, "speed_km_per_s": 3.9, "lifetime_ps": 51, "percent_of_heat": 3.4}, {"branch": 2, "at": "q = (0, 1/9, 1/3)", "equivalent_wavevectors": 6, "frequency_cm-1": 37, "speed_km_per_s": 3.5, "lifetime_ps": 62, "percent_of_heat": 2.9}, {"branch": 3, "at": "q = (1/9, 0, 1/3)", "equivalent_wavevectors": 6, "frequency_cm-1": 61, "speed_km_per_s": 5.6, "lifetime_ps": 23, "percent_of_heat": 2.8}, {"branch": 1, "at": "q = (1/9, 0, 0)", "equivalent_wavevectors": 6, "frequency_cm-1": 27, "speed_km_per_s": 3.6, "lifetime_ps": 48, "percent_of_heat": 2.7}, {"branch": 1, "at": "q = (0, 1/9, 1/3)", "equivalent_wavevectors": 6, "frequency_cm-1": 37, "speed_km_per_s": 3.3, "lifetime_ps": 50, "percent_of_heat": 2.1}, {"branch": 1, "at": "q = (1/9, 0, 1/3)", "equivalent_wavevectors": 6, "frequency_cm-1": 38, "speed_km_per_s": 3.5, "lifetime_ps": 41, "percent_of_heat": 1.9}, {"branch": 3, "at": "q = (0, 0, 1/3)", "equivalent_wavevectors": 2, "frequency_cm-1": 40, "speed_km_per_s": 5.5, "lifetime_ps": 34, "percent_of_heat": 1.6}], "heat_capacity_weighted_anharmonic_linewidth_percent_of_frequency": 1.6, "cubic_forces_at_classical_thermal_displacements_percent_of_harmonic": 18, "four_phonon_percent_of_heat_carrying_phonons_scattering": 6, "tunnelling_percent_of_conductivity": 3}, "structure": {"cell": {"a": 5.706, "c": 15.498}, "sites": [["Bi", "3a", 0, 0, 0], ["Mg", "3b", 0, 0, 0.5], ["Co", "9d", 0.5, 0, 0.5], ["O", "6c", 0, 0, 0.229], ["O", "18h", 0.1552, 0.8448, 0.0993]], "relaxed_in": "r²SCAN+U (U = 2.3 eV on Co)", "starting_structure": "a calculated one from the Materials Project"}, "ground_state": {"method": "r²SCAN+U", "program": "dft", "energy_above_hull_meV_per_atom": 86, "magnetic_order": "none"}, "notes_on_the_results": {"notes": ["The conductivity would be 7% higher without four-phonon scattering, and unchanged in the relaxation-time approximation.", "Our own correction for the longest sound waves, which phono3py's mesh samples poorly, gives 11% of the conductivity.", "The grains' walls are taken to scatter every phonon. The conductivity in grains includes 0.35 W/(m K) of tunnelling, which was calculated again with the walls' scattering added to the modes' widths. The values by axis within one grain include tunnelling.", "Tunnelling isn't calculated again for the mean values without four-phonon scattering and with one isotope of each element, but is held at 0.35 W/(m K).", "By the fitted force constants, the lowest optical mode at Γ is 114 cm⁻¹, moving the atoms mostly perpendicular to c, with 53% of its kinetic energy on Bi, 31% on Co and 16% on O; and the lowest mode of the waves that double the cell, at q = (0, 1/2, 1), is 53 cm⁻¹, with 71% of its kinetic energy on Bi, 11% on O (10% on O2) and 10% on Mg. A mode can be low because its atoms are heavy, so these shares needn't show which atom is held most loosely.", "A separate calculation of its harmonic spectrum, by frozen waves, found no imaginary mode at its own wavevectors.", "The remaining notes are on the crystal's structure and ground state.", "Learned potentials relaxed some other structures of this formula and put them higher, and DFT didn't calculate them, so one may still be lower."]}, "run_times": {"this_property": ["Drawing of randomly displaced supercells: 2 s on 4 vCPUs (AMD EPYC).", "r²SCAN+U single point, 92 runs: from 13 s (39 atoms, 36 k-points) to 1.7 min (65 atoms, 72 k-points) on 16 vCPUs, summing to 56 min.", "phono3py and FourPhonon, phonon Boltzmann transport with three-phonon scattering and randomly sampled four-phonon processes, after a fit of force constants to given forces (13 atoms, 729 three-phonon q-points): 5.2 min on 16 vCPUs (AMD EPYC).", "Together these used 16 vCPU-hours."]}}